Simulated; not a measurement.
{"series": "The residual resistivity of Al (fcc) with O between the sites", "what_changes": "their number", "about": "These values are gathered from the members' own records, and the series may have further members that aren't given here. A pair of members is compared in the methods that have both. The methods disagree on it if two put it in opposite orders, each by more than any stated margin, and it's otherwise too close to tell if one is within that margin. Signs are counted likewise. A percentage is null where the mean size is within the margin. Agreement between methods doesn't show that they're right.", "quantities": [{"quantity": "the residual resistivity, in µΩ·cm", "methods_and_checks": ["The Kubo–Greenwood formula on plane-wave DFT in VASP, with our own extrapolation from an added scattering rate η to none, in three random supercells of about 200 sites, with their atoms at rest after relaxations by a learned potential and then PBEsol. That potential alone chose the place between the sites. The cells' scatter leaves a value unsure by several per cent or more, in all the methods alike, so close members' order is unsure. We didn't calculate whether a crystal would hold so much disorder. We compared about 680 of our results with about 3 defects for each 100 sites, in PBEsol, with the dilute limit by another method and program, which they needn't match exactly. In hosts with ample carriers, about 530 defects with no spin gave a median of 0.99 times that limit, with four fifths between 0.78 and 1.22 times, and all between 0.3 and 2.5. Another 70 weak scatterers, whose limit is under 5 µΩ·cm, gave 0.8 to 2.3 times, and 34 that were run with spin 0.2 to 1.9. In semimetals and other hosts with few carriers, 46 gave 0.1 to 3.3 times. That leaves out the cases that we call unresolved and ten whose guests lay in another place, and no larger amount was compared. The functionals share these errors, so their spread is no bound on them. This method narrowly passed its lab check on crystals. r²SCAN (or PBEsol, for three with moments) was off by a factor of 1.32 on average, where our limit for passing is 1.35, against the measured residual resistivities of 21 crystals with 2 to 26% of vacancies or solutes. It gave 0.6 to 1.3 times the measured value, but 3.5 times for one nitride whose perfect crystal is unstable. It put in the right order all ten pairs that differ only in amount, and whose measured values differ by over 20%. None had interstitials or exchanged atoms, and none was of NiAl, TiN, Ru, Mo, Rh or Ir."], "members": [{"member": "2.9 for each 100 of all its sites", "r²SCAN": 9.2, "PBEsol": 8.5, "LDA": 8.3}, {"member": "5.8 for each 100 of all its sites", "r²SCAN": 17.9, "PBEsol": 16.6, "LDA": 16.2}, {"member": "12.0 for each 100 of all its sites", "r²SCAN": 36.1, "PBEsol": 33.4, "LDA": 32.9}], "agreement": {"margin": 2.0, "all methods": {"on_each_member's_sign": {"agree": 3, "disagree": 0}, "on_each_pair's_order": {"agree": 3, "disagree": 0}}, "PBEsol against r²SCAN": {"on_each_member's_sign": {"agree": 3, "disagree": 0}, "on_each_pair's_order": {"agree": 3, "disagree": 0}, "mean_difference": -1.57, "mean_absolute_difference_as_percent_of_the_mean_size": 7.4, "mean_absolute_difference_in_changes_between_members_as_percent_of_their_mean_size": 7.4}, "LDA against r²SCAN": {"on_each_member's_sign": {"agree": 3, "disagree": 0}, "on_each_pair's_order": {"agree": 3, "disagree": 0}, "mean_difference": -1.93, "mean_absolute_difference_as_percent_of_the_mean_size": 9.2, "mean_absolute_difference_in_changes_between_members_as_percent_of_their_mean_size": 8.6}}}]}